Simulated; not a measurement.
{"formula": "ScZrP", "space_group": "P-62m", "property": "electric field gradients and quadrupole couplings", "method": {"name": "r²SCAN", "program": "dft", "known_error": "In our tests on 74 crystals, 83 quadrupole couplings of various elements lay typically 10% from the measured ones, and within 25% four times in five, though small ones can be far off."}, "notes": ["The gradients are for atoms at rest. Vzz is the tensor's principal value of largest size. A coupling is the size of eQVzz/h, for the isotope's tabulated quadrupole moment Q (Stone, IAEA, INDC(NDS)-0833, 2021). A site's number counts its element's sites in the structure's order."], "caution": "Some of these results are doubtful; see the notes after them.", "values": {"sites": {"Sc": {"Vzz_1e21_V_per_m2": 0.43, "asymmetry": 0.35, "Vzz_axis": "at right angles to c", "isotope": "45Sc", "quadrupole_coupling_size_MHz": 2.29, "highest_NQR_line_MHz": 0.485}, "Zr": {"Vzz_1e21_V_per_m2": -1.86, "asymmetry": 0.48, "isotope": "91Zr", "quadrupole_coupling_size_MHz": 7.91, "highest_NQR_line_MHz": 2.28}, "P1": {"Vzz_1e21_V_per_m2": -4.08, "asymmetry": 0.0}, "P2": {"Vzz_1e21_V_per_m2": -0.15, "asymmetry": 0.0}}}, "structure": {"cell": {"a": 7.161, "c": 3.695}, "sites": [["Sc", "3f", 0.2539, 0, 0], ["Zr", "3g", 0.591, 0, 0.5], ["P", "1b", 0, 0, 0.5], ["P", "2c", "1/3", "2/3", 0]], "relaxed_in": "r²SCAN", "starting_structure": "a calculated one from the Alexandria database"}, "ground_state": {"method": "r²SCAN", "program": "dft", "energy_above_hull_meV_per_atom": 18, "magnetic_order": "none"}, "notes_on_the_results": {"notes": ["At Zr, P1 and P2, a coarser mesh of k-points may change the gradient by up to a quarter, or by 0.04 × 10²¹ V/m² where it is small."]}, "run_times": {"this_property": ["r²SCAN single point with electric field gradients (9 atoms, 3,168 k-points): 16 s on 16 vCPUs (AMD EPYC).", "r²SCAN single point with electric field gradients (9 atoms, 1,377 k-points): 23 s on 4 vCPUs (AMD EPYC).", "Together these used 5.8 vCPU-minutes."]}}